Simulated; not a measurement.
{"formula": "KAs4O6(N3)", "space_group": "P6/mmm", "property": "Bader charges", "method": {"name": "r²SCAN, with Bader's analysis of the density", "program": "our DFT code", "known_error": "In our tests on over 100 crystals, our DFT code's and VASP's mean charges of an element differed by 0.01 e in the median, and by about 0.3 e at most, in perchlorates, where our DFT code's match a calculation with all the electrons."}, "notes": ["A Bader charge is not an oxidation state: in a salt it's usually smaller, and in an alloy it also counts how the atoms share the space.", "Our own script averages the atoms' charges, and gives any maximum of the density on a bond between two like atoms of a non-metal or metalloid to those atoms.", "The remaining notes are on the crystal's structure and ground state.", "r²SCAN makes azides too stable beside N₂. So an azide can seem stable though the real one would release energy by giving off N₂.", "The gap in r²SCAN is typically 20 to 30% too narrow, by our tests."], "structure": {"cell": {"a": 5.237, "c": 9.551}, "sites": [["K", "1a", 0, 0, 0], ["As", "4h", "1/3", "2/3", 0.2714], ["O", "6i", 0.5, 0, 0.1698], ["N", "1b", 0, 0, 0.5], ["N", "2e", 0, 0, 0.3767]], "relaxed_in": "r²SCAN", "starting_structure": "a measured one from the Crystallography Open Database"}, "values": {"mean_charges_e": {"K": 0.91, "As": 1.77, "O": -1.2, "N": -0.27}, "mean_basin_volumes_Å3": {"K": 20.5, "As": 18.1, "O": 15.0, "N": 14.7}}, "ground_state": {"method": "r²SCAN", "program": "our DFT code", "energy_above_hull_meV_per_atom": 99, "magnetic_order": "none"}, "run_times": {"this_property": ["Our DFT code, r²SCAN single point with Bader charges (14 atoms, 196 k-points): 15 s on 4 vCPUs (AMD EPYC)."]}}